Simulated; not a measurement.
{"formula": "Bi25GaO39", "space_group": "P1", "property": "point defect", "of": {"defect": "O vacancy", "site": ["O", "1a", 0.972, 0.5912, 0.0987]}, "method": {"name": "r²SCAN supercell at one k-point, searched from several starting structures in PBEsol, corrected for its size, and set against HSE06's band edges", "program": "VASP 6.6.1, with our DFT code for the band edges and the permittivity, and pydefect 0.10.1 for the correction", "known_error": "Seven anion vacancies' levels were 0.6 eV from measured ones on average; formation energies were 0.5 eV off for Schottky and Frenkel pairs, nearly all in halides, and a like calculation of neutral oxygen vacancies was 0.8 eV off."}, "notes": ["But for a few atoms, the crystal's cell is nearly 2 copies of a smaller one. The smaller cell's bands and phonon branches are folded into this one's zone, so a gap may be direct, or a state or mode lie at Γ, only by that folding.", "In such a compound of Bi, HSE06's gap may be too wide as well as too narrow, and the levels' depths err with it. The edges' error also passes into the formation energies of charged states, and of those with a shallow or localised carrier.", "The remaining notes are on the crystal's structure and ground state.", "With spin–orbit coupling a gap in r²SCAN is usually too narrow, so it needn't be nearer the real one than the gap without."], "caution": "Some of these results are doubtful; see the notes after them.", "values": {"host_band_gap_eV": 3.42, "stable_charges": [2, 0], "further_charges_may_be_stable": true, "transition_levels": [{"charges": "+2/0", "above_valence_band_eV": 2.62, "below_conduction_band_eV": 0.8}], "formation_energy_with_fermi_level_at_valence_band_top_eV": {"+2": -3.18, "+1": -0.24, "0": 2.06}, "formation_energy_with_fermi_level_in_mid_gap_eV": 0.25, "growth_for_these_energies": {"favours_the_defect": "most", "chemical_potentials_from_elements_at_0_K_eV": {"O": -2.14}, "in_equilibrium_with": ["elemental Bi", "solid Bi₂O₃ from the Materials Project"]}, "opposite_growth": {"chemical_potentials_from_elements_at_0_K_eV": {"O": -1.1}, "in_equilibrium_with": ["O₂ gas at 1000 K and 1 bar"], "adds_to_formation_energy_eV": 1.04}, "capture_of_a_carrier": {"charge_before": 0, "captures": "hole", "zero_phonon_line_eV": 2.3, "relaxation_energy_eV": 0.87, "mean_phonon_energy_meV": 43, "huang_rhys_factor": 20.4, "classical_barrier_to_nonradiative_capture_eV": 0.58, "emission_peak_if_radiative_eV": 1.43, "emission_width_at_300_K_eV": 0.55}}, "structure": {"cell": {"a": 8.879, "b": 8.917, "c": 14.404, "alpha": 90.49, "beta": 90.35, "gamma": 109.78}, "sites": [["Bi", "1a", 0, 0, 0], ["Bi", "1a", -0.0093, 0.3274, 0.5182], ["Bi", "1a", 0.0312, 0.6745, 0.6737], ["Bi", "1a", 0.094, 0.6238, 0.9245], ["Bi", "1a", 0.1637, 0.8296, 0.1884], ["Bi", "1a", 0.2048, 0.1954, 0.3286], ["Bi", "1a", 0.2458, 0.0747, 0.5759], ["Bi", "1a", 0.2575, 0.734, 0.435], ["Bi", "1a", 0.2844, 0.4213, 0.7579], ["Bi", "1a", 0.3459, 0.0473, 0.8391], ["Bi", "1a", 0.3502, 0.3806, 0.0089], ["Bi", "1a", 0.4443, 0.594, 0.237], ["Bi", "1a", 0.4908, 0.8289, 0.6709], ["Bi", "1a", 0.4948, 0.4823, 0.5016], ["Bi", "1a", 0.5032, 0.8379, 0.0175], ["Bi", "1a", 0.5411, 0.1866, 0.167], ["Bi", "1a", 0.593, 0.1214, 0.4161], ["Bi", "1a", 0.6543, 0.3284, 0.6891], ["Bi", "1a", 0.7102, 0.6765, 0.8521], ["Bi", "1a", 0.7547, 0.257, 0.9379], ["Bi", "1a", 0.7982, 0.9295, 0.247], ["Bi", "1a", 0.8206, 0.867, 0.5095], ["Bi", "1a", 0.8438, 0.5477, 0.3373], ["Bi", "1a", 0.9154, 0.0828, 0.7451], ["Bi", "1a", 0.9961, 0.3606, 0.1574], ["Ga", "1a", 0.7668, 0.6047, 0.0902], ["O", "1a", 0.0086, 0.1058, 0.2107], ["O", "1a", 0.0166, 0.6088, 0.4567], ["O", "1a", 0.09, 0.3192, 0.0326], ["O", "1a", 0.1558, 1.0021, 0.7067], ["O", "1a", 0.1846, 0.6669, 0.7815], ["O", "1a", 0.1971, 0.1494, 0.9042], ["O", "1a", 0.211, 0.6635, 0.2725], ["O", "1a", 0.2583, 0.7239, 0.5929], ["O", "1a", 0.2652, 0.8326, 0.9738], ["O", "1a", 0.274, 0.3154, 0.5927], ["O", "1a", 0.2945, 0.357, 0.2209], ["O", "1a", 0.3094, 0.035, 0.2794], ["O", "1a", 0.3195, 0.5284, 0.4202], ["O", "1a", 0.3334, 0.5278, 0.9015], ["O", "1a", 0.3853, 0.6059, 0.0924], ["O", "1a", 0.4484, 0.2858, 0.4044], ["O", "1a", 0.4572, 0.2952, 0.7886], ["O", "1a", 0.4773, 0.9274, 0.148], ["O", "1a", 0.4813, 0.0995, 0.604], ["O", "1a", 0.4893, 0.5909, 0.7082], ["O", "1a", 0.52, 0.1123, 0.9623], ["O", "1a", 0.5749, 0.8025, 0.537], ["O", "1a", 0.652, 0.5077, 0.1947], ["O", "1a", 0.6656, 0.5053, 0.9823], ["O", "1a", 0.6897, 0.6434, 0.404], ["O", "1a", 0.688, 0.1842, 0.2799], ["O", "1a", 0.7022, 0.1613, 0.7723], ["O", "1a", 0.7578, 0.3299, 0.4711], ["O", "1a", 0.7689, 0.2241, 0.0926], ["O", "1a", 0.7829, 0.819, 0.0941], ["O", "1a", 0.7695, 0.8501, 0.7222], ["O", "1a", 0.8127, 0.5292, 0.7844], ["O", "1a", 0.8247, 0.0418, 0.919], ["O", "1a", 0.8202, 0.0214, 0.4028], ["O", "1a", 0.8837, 0.0989, 0.5922], ["O", "1a", 0.9582, 0.7959, 0.2854], ["O", "1a", 0.9575, 0.7942, 0.9038], ["O", "1a", 0.9662, 0.4203, 0.6475], ["O", "1a", 0.972, 0.5912, 0.0987]], "relaxed_in": "r²SCAN", "starting_structure": "a calculated one from the Materials Project"}, "ground_state": {"method": "r²SCAN", "program": "our DFT code", "energy_above_hull_meV_per_atom": 3, "magnetic_order": "none"}, "notes_on_the_results": {"notes": ["Charges from +2 to 0 were calculated, in a supercell of 130 atoms whose images lie 10.2 Å apart. There, at one mean-value k-point, away from Γ, VASP relaxed seven defect structures with PBEsol, and then, with r²SCAN, the best at each charge that the defect held. A relaxation stops, often at its first step in the second functional, once it is predicted to gain under 4 meV more in the first or 8 meV in the second, and that gain is counted. One that runs out of steps may have up to 50 meV left. The size correction (after Kumagai and Oba) uses a static permittivity of 38 to 48 by axis. Of three sites it is on the one that is lowest at a charge of +2, by 0.02 and 1.25 eV in PBEsol. Its other charges were started only there, and on another site its levels may differ. Of the 39 sites that O has, only three were calculated.", "Aligned by the mean electrostatic potential, HSE06's valence-band top lies 0.49 eV below r²SCAN's, and its conduction-band bottom 0.19 eV above r²SCAN's, whose gap is 2.74 eV with the supercell's settings. These values leave out spin–orbit coupling, which narrows the ground state's gap by 0.26 eV. Unless it is said below, a deep level stays put while those edges move, so its depth changes by that edge's shift.", "The level (+2/0) takes more than one electron at once (negative U), and there the charge +1 lies 0.32 eV higher.", "At a charge of +2, its nearest Ga (at first 1.87 Å away) moves about 0.75 Å outwards. At a charge of 0, its nearest Ga (at first 1.87 Å away) moves about 0.3 Å inwards.", "These energies put the crystal 3 meV per atom above its competing phases of other formulas, which is within the functional's error, so it is taken as level with them, which narrows the chemical potentials' range or fixes them.", "At a charge of 0 the defect can capture a hole from the valence-band top, which frees 2.30 eV. The atoms then move, by 4.8 amu^½ Å in mass-weighted distance, and give 0.87 eV to phonons, so the emission peaks at 1.43 eV. Of that relaxation, 0.21 eV is the correction for the cell's size, mostly for the ions' polarisation beyond it. The motion and its forces are only those within the cell. By the forces that set off that motion, the phonons' mean energy is 43 meV, and so the Huang–Rhys factor is 20. That makes the band 0.46 eV wide at half its height in the cold, and 0.55 eV at 300 K. The two states' parabolas cross 0.58 eV up, which is the classical barrier to capture without light. Any error in HSE06's gap passes into these energies. This capture is at the level (+1/0), 2.30 eV above the valence-band top and 1.12 eV below the conduction-band bottom. That isn't among the levels above, since the state at a charge of +1 misses being stable by 0.32 eV where it comes nearest. In that state, with one unpaired electron and 40% of the atoms' spin on one Ga and one O, its nearest Ga (at first 1.87 Å away) moves by under 0.05 Å on average. Stiff modes rule the phonons' mean energy, so the Huang–Rhys factor is a lower bound. The hole is taken from its band's edge, though by this method it first traps itself in this crystal, by 0.43 eV, which would lower the zero-phonon line by as much. In our tests in GaN, this method's emission peaks were 0.15 to 0.9 eV too low.", "No run was made at a negative charge, since the search stops where PBEsol shows no level of the defect's own for more electrons, so such a state isn't ruled out.", "O₂ is taken as no richer than at 1000 K and 1 bar, and all else is at 0 K. With the Fermi level less than 1.59 eV above the valence-band top its energy is below zero, so it would form until it had pushed the Fermi level back.", "The remaining notes are on the crystal's structure and ground state.", "The ground state's band edges weren't searched for again with spin–orbit coupling, so its gap with that may be too wide.", "Without spin–orbit coupling, a wide gap in r²SCAN of an oxide of Bi is typically within about 10% of the measured edge of absorption."]}, "run_times": {"this_property": ["Our DFT code, r²SCAN single point (65 atoms, 12 k-points): 31 s on 16 vCPUs (AMD EPYC).", "Our DFT code, HSE06 single point with band energies (65 atoms, 6 k-points, bands at 1 k-point): 9.2 min on 32 vCPUs (AMD EPYC).", "Our DFT code, r²SCAN single point with band energies (65 atoms, 18 k-points, bands at 4 k-points): 32 s on 16 vCPUs (AMD EPYC).", "Our DFT code, r²SCAN DFPT Γ-point phonons, permittivity and Born charges with their ground state (65 atoms, 18 k-points, further k-points of its own for the field's response): 2.3 h on 16 vCPUs (AMD EPYC).", "pydefect, finite-size charge corrections, 13 runs: 2 to 9 s each on 4 vCPUs (AMD EPYC), summing to 40 s.", "Its runs, timed or not, include those on the perfect crystal, and any on an element, but not those behind its hull of competing phases."]}}